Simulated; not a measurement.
{"formula": "Sr2HfVO6", "space_group": "C2/m", "property": "magnetic ground state among collinear orders", "method": {"name": "r²SCAN+U (U = 1 eV on V)", "program": "dft", "known_error": "On oxides and halides with a U in our tests, it told rightly whether a magnet has a net moment or is an antiferromagnet in 158 of 184, missed measured ordered moments by 0.3 μB on average, and gave an order to 10 of 11 that really have none. Its competing phases and elements may have used any of our builds. Put on one zero, their energies agreed within 0.13 meV per atom in nine of ten, but about one magnetic run in fifty ended in another state."}, "notes": ["The moments are spins alone, and a site's is that within a sphere whose radius is about 0.4 of its atom's shortest bond.", "The values with spin–orbit coupling rest on a further run, with no atom moved and the spins started along c. All the others leave it out.", "A U can give moments to a compound with one d electron that really has none, as it does the metal SrVO₃, and VO₂, whose ions really pair.", "With a U, an order of the d orbitals can distort a crystal far more than it really does."], "caution": "Some of these results are doubtful; see the notes after them.", "structure": {"cell": {"a": 7.81, "b": 8.077, "c": 5.577, "beta": 134.39}, "sites": [["Sr", "4g", 0, 0.2492, 0], ["Hf", "2c", 0, 0, 0.5], ["V", "2d", 0, 0.5, 0.5], ["O", "4h", 0, 0.2549, 0.5], ["O", "4i", 0.2183, 0, 0.0108], ["O", "4i", 0.3004, 0, 0.5739]], "relaxed_in": "r²SCAN+U (U = 1 eV on V)", "starting_structure": "a calculated one from the Materials Project"}, "values": {"magnetic_order": "antiferromagnetic", "kind_of_order_is_decided_in_this_method": true, "net_moment_μB_per_formula_unit": 0.0, "site_moments_μB": {"V": [0.78, -0.78]}, "with_spin_orbit": {"sizes_of_spin_moments_μB": {"V": 0.77}}, "without_it_on_the_same_k_points": {"sizes_of_spin_moments_μB": {"V": 0.78}}, "list_of_orders": [{"order": "the ground state's order (spins opposed in half of the V–V pairs at 5.60 Å, all at 5.66 Å and all at 5.68 Å)", "energy_meV_per_magnetic_atom": -8.6}, {"order": "spins opposed in half of the V–V pairs at 5.60 Å, all at 5.66 Å and none at 5.68 Å", "energy_meV_per_magnetic_atom": -4.9}, {"order": "spins opposed in half of the V–V pairs at 5.60 Å, none at 5.66 Å and all at 5.68 Å", "energy_meV_per_magnetic_atom": -3.7}, {"order": "parallel spins", "energy_meV_per_magnetic_atom": 0}, {"order": "spins opposed in all of the V–V pairs at 5.60 Å, none at 5.66 Å and none at 5.68 Å", "energy_meV_per_magnetic_atom": 1.4}]}, "ground_state": {"method": "r²SCAN+U", "program": "dft", "energy_above_hull_meV_per_atom": 22}, "notes_on_the_results": {"notes": ["By their coarse meshes of k-points, the list's energies can be several meV off.", "The crystal's relaxation began in space group Fm-3m with 10 atoms in the primitive cell, and didn't keep that symmetry.", "Spins are opposed in all of the V–V pairs at 5.58 Å and in none at 5.62 Å. The spins form alternating (001) layers, 4.0 Å apart. In the usual cubic axes of the undistorted crystal, they are (100) layers.", "This is the lowest state found from seven collinear starts. The list's distances and energies, per V, are from rougher runs with fewer k-points, on the structure relaxed from parallel spins. With the two compared states relaxed and with the full k-points, this state lies 10.4 meV per V below parallel spins. The list leaves out the state without moments, which lies at +628.", "The electrons with a U may settle in several states, and this is the lowest that a search found in this cell. The orbitals with a U have less symmetry than the starting structure, and the atoms were free to follow. A run that starts from free atoms' orbitals, with high parallel spins, ends instead in a metal. That lies 20 meV per atom above the lowest state that a search of the orbitals finds, with both on a starting guess that a learned potential had relaxed and DFT hadn't."]}}